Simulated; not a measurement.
{"formula": "Hg2Ni2SF6", "space_group": "Fd-3m", "property": "relaxed structure and formation energy", "method": {"name": "r²SCAN+U (U = 2.4 eV on Ni)", "program": "dft", "known_error": "On oxides and halides with a U in our tests, it missed measured formation enthalpies by 0.03 eV per atom and volumes by 1% on average. Its competing phases and elements may have used one too. Put on one zero, their energies agreed within 0.13 meV per atom in nine of ten, but about one magnetic run in fifty ended in another state."}, "notes": ["A learned potential took the relaxation's first steps, and DFT finished it. No distortion of lower symmetry was looked for, except any that an order of spins or orbitals brings, so the crystal may be unstable against one.", "The values with spin–orbit coupling rest on a further run, with no atom moved and the spins started along c. All the others leave it out.", "The hull is built from a list of measured and predicted phases of these elements, in the same method. Most of those were relaxed by a learned potential and then loosely by DFT, which in a few left the potential's cell as it was.", "The energies of the metals with a U, and of O₂, F₂ and Cl₂, each have a shift that is fitted to measured formation enthalpies.", "In our tests on fluorides of Cr and Co, the method favoured the metal's higher valence by about 0.2 eV per metal atom, which bears on the energy above the hull.", "Our list of phases has no other structure of this formula, so none was compared.", "In our tests on five chlorides and bromides, the gap in r²SCAN with a U was up to 1.5 eV too narrow. We have tested no fluoride, whose gap may be several eV too narrow.", "r²SCAN+U can choose the wrong magnetic order, or give one to a crystal that really has none."], "structure": {"origin_choice": 2, "cell": {"a": 10.731}, "sites": [["Hg", "16c", 0, 0, 0], ["Ni", "16d", 0.5, 0.5, 0.5], ["S", "8a", 0.125, 0.125, 0.125], ["F", "48f", 0.4309, 0.125, 0.125]], "relaxed_in": "r²SCAN+U (U = 2.4 eV on Ni)", "before_relaxation": {"source": "a calculated one from the Materials Project", "space_group": "Fd-3m", "origin_choice": 2, "cell": {"a": 10.871}, "sites": [["Hg", "16c", 0, 0, 0], ["Ni", "16d", 0.5, 0.5, 0.5], ["S", "8a", 0.125, 0.125, 0.125], ["F", "48f", 0.4309, 0.125, 0.125]]}}, "values": {"formation_energy_eV_per_atom": -1.801, "energy_above_hull_meV_per_atom": 0, "band_gap_eV": 2.2, "gap_is_direct": true, "least_direct_gap_eV": 2.2, "density_g_per_cm3": 7.14, "volume_Å3_per_atom": 14.04, "magnetic_order": "antiferromagnetic", "kind_of_order_is_decided_in_this_method": true, "net_moment_μB_per_formula_unit": 0.0, "formation_energy_with_spin_orbit_eV_per_atom": -1.8, "band_gap_with_spin_orbit_eV": 2.18, "dimensions_of_bonding": 3, "is_polar": false, "nearest_neighbours_Å": {"Ni–F": 2.04, "Hg–S": 2.32}, "neighbours": {"Hg": "2 S at 2.32 Å (180° apart) and 6 F at 2.71 Å", "Ni": "6 F at 2.04 Å [NiF₆ octahedron]", "S": "4 Hg at 2.32 Å", "F": "2 Ni at 2.04 Å (137° apart) and 2 Hg at 2.71 Å"}, "shortest_distances_of_other_pairs_Å": {"Hg–Hg": 3.79, "Hg–Ni": 3.79, "Ni–Ni": 3.79}, "lowest_mixture_of_other_formulas": [{"formula": "NiF2", "space_group": "P4_2/mnm", "share_of_atoms": 0.545, "formation_energy_eV_per_atom": -2.309, "structure_is_from": "the Materials Project"}, {"formula": "Hg3S2F2", "space_group": "I2_13", "share_of_atoms": 0.294, "formation_energy_eV_per_atom": -0.905, "structure_is_from": "the Materials Project"}, {"formula": "HgF", "space_group": "I4/mmm", "share_of_atoms": 0.112, "formation_energy_eV_per_atom": -1.368, "structure_is_from": "the Materials Project"}, {"formula": "SF6", "space_group": "P-3m1", "share_of_atoms": 0.049, "formation_energy_eV_per_atom": -1.933, "structure_is_from": "the Materials Project"}], "energy_above_that_mixture_meV_per_atom": -28}, "notes_on_the_results": {"notes": ["Through its 2 S and 6 F, Hg shares edges with 6 Hg and 6 Ni. Through its 6 F, Ni shares edges with 6 Hg, and corners with 6 Ni (Ni–F–Ni 137°).", "The formation energy is relative to solid Hg, Ni's fitted energy, orthorhombic S₈ and F₂'s fitted energy.", "The relaxed crystal is itself among the listed phases, one from the Materials Project, and the Materials Project or the COD lists a sample in its space group.", "Occupations of the d shells' natural orbitals, out of 1 for each spin, with U = 2.4 eV on Ni: Ni, majority 1.00 × 5 and minority 1.00 × 3, 0.10, 0.09.", "The band gap is direct, at Γ."]}, "run_times": {"relaxation_and_ground_state": ["r²SCAN+U single point, 7 runs (22 atoms): from 8 s (3×3×3 k-mesh, light settings) to 21 s (5×5×5 k-mesh, spin-polarised) on 4 vCPUs (AMD EPYC), summing to 97 s.", "r²SCAN+U single point, 3 runs (spin-polarised): from 17 s (44 atoms, 32 k-points, light settings) to 22 s (22 atoms, 5×5×5 k-mesh) on 16 vCPUs (AMD EPYC), summing to 60 s.", "r²SCAN+U relaxation (22 atoms, 3×3×3 k-mesh, spin-polarised, 4 steps): 11 s on 16 vCPUs (AMD EPYC).", "r²SCAN+U single point with band energies, 2 runs (22 atoms, 5×5×5 k-mesh, spin-polarised): 17 s (bands at 4 k-points) and 26 s (bands at 51 k-points) on 16 vCPUs (AMD EPYC).", "r²SCAN+U single point with band energies (22 atoms, 3×3×3 k-mesh, bands at 8 k-points, spin-polarised): 21 s on 4 vCPUs (AMD EPYC).", "r²SCAN+U+SOC single point with band energies (22 atoms, 3×3×3 k-mesh, bands at 8 k-points): 3.1 min on 16 vCPUs (AMD EPYC).", "Together these used 88 vCPU-minutes."]}}